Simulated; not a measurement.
{"formula": "La2CeAu2Zn2Si4", "space_group": "Immm", "property": "relaxed structure and formation energy", "method": {"name": "r²SCAN", "program": "our DFT code", "known_error": "On alloys and other crystals with few anions or none in our tests, it missed measured formation enthalpies by 0.05 eV per atom and volumes by 1.5% on average. Its competing phases and elements may have used any of our builds. Put on one zero, their energies agreed within 0.13 meV per atom in nine of ten, but about one magnetic run in fifty ended in another state."}, "notes": ["A learned potential took the relaxation's first steps, and DFT finished it. No distortion of lower symmetry was looked for, except any that an order of spins or orbitals brings, so the crystal may be unstable against one.", "The values with spin–orbit coupling rest on a further run, with no atom moved and the spins started along c. All the others leave it out. In our tests on six compounds, our DFT code and VASP differed by 0.01 eV per atom on average in the coupling's effect on the formation energy.", "The hull is built from a list of measured and predicted phases of these elements, in the same method. Most of those were relaxed by a learned potential and then loosely by DFT, which in a few left the potential's cell as it was.", "In our tests the cohesive energies of 22 transition metals missed by 0.4 eV per atom on average, and a compound carries its elements' errors in proportion.", "The states at the Fermi level are averaged over about 0.1 eV.", "A label such as Si1 counts that element's sites, in the structure's order.", "Our list of phases has no other structure of this formula, so none was compared.", "r²SCAN leaves the 4f electron of trivalent Ce at the Fermi level, which can make an insulator a metal. A partly filled 4f shell has several states in r²SCAN, and a calculation can end in one that is up to 0.1 eV per atom above the lowest.", "r²SCAN can give a metal moments that are too large, or that the real one lacks, and can choose the wrong order.", "The moment on Ce is the spin alone, without the orbital moment, which opposes the spin and is usually larger."], "caution": "Some of these results are doubtful; see the notes after them.", "values": {"formation_energy_eV_per_atom": -0.758, "energy_above_hull_meV_per_atom": 1, "cohesive_energy_eV_per_atom": 4.42, "band_gap_eV": 0.0, "states_at_fermi_level_per_eV_per_atom": 0.4, "unenhanced_sommerfeld_coefficient_mJ_per_K2_per_mol_of_atoms": 0.95, "density_g_per_cm3": 7.62, "volume_Å3_per_atom": 20.91, "magnetic_order": "ferromagnetic", "kind_of_order_is_decided_in_this_method": false, "net_moment_μB_per_formula_unit": 1.13, "formation_energy_with_spin_orbit_eV_per_atom": -0.779, "band_gap_with_spin_orbit_eV": 0.0, "states_at_fermi_level_with_spin_orbit_per_eV_per_atom": 0.36, "dimensions_of_bonding": 3, "is_polar": false, "nearest_neighbours_Å": {"Si–Si": 2.37, "Au–Si": 2.46, "Zn–Si": 2.55, "Ce–Au": 3.21, "La–Si": 3.24}, "neighbours": {"La": "6 Si (4 at 3.24 and 2 at 3.31 Å), 4 Au at 3.31 Å and 4 Zn at 3.33 Å [1 more Si at 3.94 Å]", "Ce": "4 Au at 3.21 Å and 8 Si at 3.25 Å", "Au": "3 Si (2 at 2.46 and 1 at 2.48 Å), 2 Ce at 3.21 Å and 4 La at 3.31 Å", "Zn": "4 Si (2 at 2.55 and 2 at 2.56 Å), 4 Zn at 3.03 Å and 4 La at 3.33 Å", "Si1": "1 Au at 2.48 Å, 4 Zn (2 at 2.55 and 2 at 2.56 Å) and 4 La at 3.24 Å", "Si2": "1 Si at 2.37 Å, 2 Au at 2.46 Å, 4 Ce at 3.25 Å and 2 La at 3.31 Å"}, "lowest_mixture_of_other_formulas": [{"formula": "La2AuSi3", "space_group": "Fmmm", "share_of_atoms": 0.485, "formation_energy_eV_per_atom": -0.906, "structure_is_from": "Alexandria"}, {"formula": "Ce3Au2Si4", "space_group": "C2/m", "share_of_atoms": 0.273, "formation_energy_eV_per_atom": -0.855, "structure_is_from": "OQMD"}, {"formula": "LaAu2Zn9", "space_group": "I4_1/amd", "share_of_atoms": 0.242, "formation_energy_eV_per_atom": -0.356, "structure_is_from": "Alexandria"}], "energy_above_that_mixture_meV_per_atom": 1}, "structure": {"cell": {"a": 4.277, "b": 4.295, "c": 25.04}, "sites": [["La", "4i", 0, 0, 0.3518], ["Ce", "2b", 0, 0.5, 0.5], ["Au", "4i", 0, 0, 0.0954], ["Zn", "4j", 0.5, 0, 0.2499], ["Si", "4i", 0, 0, 0.1945], ["Si", "4j", 0.5, 0, 0.4527]], "relaxed_in": "r²SCAN", "before_relaxation": {"source": "a calculated one from the Open Quantum Materials Database", "space_group": "Immm", "cell": {"a": 4.284, "b": 4.311, "c": 25.231}, "sites": [["La", "4i", 0, 0, 0.3516], ["Ce", "2b", 0, 0.5, 0.5], ["Au", "4i", 0, 0, 0.096], ["Zn", "4j", 0.5, 0, 0.2498], ["Si", "4i", 0, 0, 0.1943], ["Si", "4j", 0.5, 0, 0.4527]]}}, "notes_on_the_results": {"notes": ["The formation energy is relative to double hcp La, fcc Ce, fcc Au, hcp Zn and diamond Si.", "The magnetic order is undecided, since the lowest states are too close to rank with confidence."]}, "run_times": {"relaxation_and_ground_state": ["The learned potential PET-MAD, first guess at the structure, which DFT may not use (11 atoms): 13 s on 4 vCPUs (AMD EPYC).", "Our DFT code, r²SCAN single point, 2 runs (11 atoms, spin-polarised): 70 s (49 k-points) and 97 s (128 k-points, light settings) on 4 vCPUs (Intel Xeon).", "Our DFT code, r²SCAN single point, 9 runs (spin-polarised): from 67 s (22 atoms, 64 k-points, light settings) to 49 min (22 atoms, 225 k-points) on 16 vCPUs (Intel Xeon), summing to 80 min.", "Our DFT code, r²SCAN single point (22 atoms, 225 k-points, spin-polarised): 5.2 min on 32 vCPUs (Intel Xeon).", "Our DFT code, r²SCAN relaxation (11 atoms, 200 k-points, spin-polarised, 6 steps): 5.7 min on 16 vCPUs (Intel Xeon).", "Our DFT code, r²SCAN relaxation (22 atoms, 225 k-points, spin-polarised, 5 steps): 49 min on 32 vCPUs (Intel Xeon).", "Our DFT code, r²SCAN single point (11 atoms, 128 k-points, light settings): 11 s on 4 vCPUs (Intel Xeon).", "Our DFT code, r²SCAN relaxation, with its SCF unconverged (22 atoms, 225 k-points, spin-polarised): 5.0 min on 16 vCPUs (Intel Xeon).", "Our DFT code, r²SCAN single point with band energies (22 atoms, 225 k-points, bands at 138 k-points, spin-polarised): 19 min on 32 vCPUs (Intel Xeon).", "Our DFT code, r²SCAN single point with density of states (22 atoms, 48 k-points, 384-point k-mesh for the density of states, spin-polarised): 3.2 min on 16 vCPUs (Intel Xeon).", "Our DFT code, r²SCAN+SOC single point with density of states (22 atoms, 48 k-points, 384-point k-mesh for the density of states): 20 min on 16 vCPUs (AMD EPYC).", "Together these used 69 vCPU-hours."]}}